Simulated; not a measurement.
{"material": "amorphous Si₆₄Al₁₈Mg₁₁La₇ oxynitride with 25% N", "family": "silicate glasses and oxynitrides", "design": {"base": "Si", "second": "Mg", "second_percent": 11, "third": "La", "third_percent": 7, "fourth": "Al", "fourth_percent": 18, "nitrogen": 25}, "nominal_atomic_percent": {"Al": 7.01, "La": 2.72, "Mg": 4.28, "N": 15.27, "O": 45.8, "Si": 24.91}, "method": "One cell of this glass, which learned potentials quenched from the melt and DFT then relaxed. One cell's values scatter about the glass's. Springs kept the hot anions from pairing. So fast a quench leaves more disorder than a real glass has, and the composition may really crystallise or unmix. VASP then calculated the cells in r²SCAN+rVV10 at one k-point, without spin. A cell counts as relaxed if no force is over 0.15 eV/Å. A learned potential proposes how the ions follow a strain or a field, and directions in which it slides are pinned. That can leave one cell's modulus a fifth too high. The moduli are Voigt's averages, an upper bound. Neighbours are counted within 1.32 times the cation's usual distance to its three nearest anions, and their means are over the cations. The mean bond length averages each kind of bond's median. The formation energy is from the elements' crystals and molecules, whose runs had their own cutoff and k-meshes, with no correction. ε∞ and the Born charges are plain r²SCAN's. The spectrum is VASP's r²SCAN+U, with a U of 3 eV on La's 4f shell, in Dudarev's form. It is of independent electrons on a 2×2×2 mesh, with the empty bands raised by HSE06's shift from r²SCAN+U's levels. Tauc's line is fitted where α is 30,000 to 200,000 per cm, and no gap is given where it ends well below the cells' lowest transitions. The index is at 633 nm, from ε∞ in a finite field, with that spectrum's dispersion.", "check_against_measurements": {"summary": "Against measurements on dense films and bulk glasses of oxides and oxynitrides, this method's mean error, and its root-mean-square error in a change, were: density 1% low and 5% (45 cases); Young's modulus 18% low and 21% (29 cases); index 1% high and 3% (34 cases); dielectric constant κ 3% low and 37% (76 cases); Tauc gap 13% low and 23% (31 cases, and 1 with no value). Over amorphous materials of all sorts, they were 1% high and 2% for 50 bond lengths, and 1% high and 13% for 53 coordination numbers. No formation energy or thermal conductivity was compared. Those cases had no U on La, so the Tauc gap and the index with it haven't been compared with measurements.", "properties": {"density": {"bar": "met", "least_change_taken_as_resolved": "12%"}, "Young's modulus": {"bar": "missed, with an error in a change of 21% (23% among films), against a bar of 11% and 64% for predicting no change", "least_change_taken_as_resolved": "26%"}, "refractive index": {"bar": "missed, with an error in a change of 4.1% among films, against a bar of 3.5% and 19% for predicting no change", "least_change_taken_as_resolved": "7%"}, "dielectric constant κ": {"bar": "missed, with an error in a change of 37% (45% among films), against a bar of 15% and 90% for predicting no change", "least_change_taken_as_resolved": "45%"}, "Tauc gap": {"bar": "missed, with an error in a change of 23%, against a bar of 9% and 39% for predicting no change", "least_change_taken_as_resolved": "26%"}, "mean bond length": {"bar": "missed, with an error in a change of 2.7% among films, against a bar of 2% and 22% for predicting no change", "least_change_taken_as_resolved": "4%"}, "mean coordination number": {"bar": "missed, with an error in a change of 13% (15% among films), against a bar of 10% and 69% for predicting no change", "least_change_taken_as_resolved": "17%"}}}, "atoms_in_the_cell": {"Al": 7, "La": 2, "Mg": 5, "N": 15, "O": 46, "Si": 25}, "density_g_per_cm3": 3.043, "youngs_modulus_gpa": 126.019, "mean_coordination": 4.359, "mean_bond_length_angstrom": 1.842, "formation_energy_ev_per_atom": -2.566, "static_dielectric_constant": 7.753, "refractive_index": 1.71, "tauc_gap_ev": 5.483, "bulk_modulus_gpa": 91.693, "shear_modulus_gpa": 49.577, "electronic_dielectric_constant": 2.873, "hse06_gap_between_levels_at_gamma_ev": 5.024, "failures": [], "structure_from_the_learned_potential": {"cubic_cell_side_angstrom": 10.697, "positions_angstrom": {"Al": [[4.636, 0.021, 1.945], [10.076, 9.137, 7.883], [3.986, 6.721, 3.538], [5.084, 7.725, 1.261], [0.986, 10.459, 3.879], [2.906, 2.49, 6.993], [5.456, 7.776, 9.28]], "La": [[5.717, 5.993, 6.738], [1.936, 6.366, 8.367]], "Mg": [[10.363, 5.343, 3.734], [5.275, 3.594, 4.806], [1.407, 3.036, 2.817], [10.322, 4.828, 0.1], [4.706, 2.967, 1.553]], "N": [[2.574, 6.971, 2.205], [3.636, 10.134, 9.212], [9.899, 9.425, 9.786], [5.58, 6.628, 2.568], [1.133, 9.449, 5.395], [8.317, 4.604, 10.333], [4.236, 0.162, 3.757], [7.474, 0.005, 9.68], [4.055, 2.159, 8.478], [1.27, 9.453, 8.062], [8.447, 9.821, 7.068], [10.321, 7.544, 6.866], [5.952, 9.085, 8.004], [1.856, 0.911, 10.075], [3.694, 9.97, 6.394]], "O": [[0.248, 2.0, 1.389], [3.793, 2.358, 5.414], [3.757, 5.305, 4.686], [5.738, 8.783, 10.675], [6.359, 1.01, 7.364], [6.448, 5.304, 4.68], [3.84, 5.096, 8.86], [6.335, 10.549, 1.687], [1.64, 9.655, 2.521], [0.829, 3.537, 9.979], [1.234, 6.167, 10.544], [4.207, 8.107, 4.561], [1.711, 1.342, 4.066], [3.175, 4.691, 0.859], [7.925, 8.643, 0.816], [10.676, 7.404, 4.055], [1.798, 6.599, 5.729], [6.263, 9.548, 5.232], [3.96, 9.072, 1.645], [6.657, 6.508, 9.084], [9.306, 6.895, 10.085], [3.349, 2.667, 2.85], [8.333, 6.777, 3.151], [4.495, 6.773, 10.592], [1.771, 1.16, 6.867], [8.599, 5.657, 7.812], [1.257, 4.334, 4.319], [10.08, 8.155, 1.759], [7.641, 4.609, 2.469], [5.518, 4.264, 0.172], [8.965, 0.369, 1.031], [7.097, 2.531, 0.918], [4.286, 1.241, 0.566], [6.697, 2.892, 9.02], [5.988, 2.752, 3.191], [7.712, 7.384, 6.059], [9.422, 5.36, 5.372], [0.627, 4.864, 1.922], [10.129, 0.246, 3.355], [2.363, 4.242, 6.766], [8.779, 2.343, 2.891], [3.973, 7.692, 8.11], [5.667, 3.622, 6.771], [1.863, 8.775, 0.058], [9.942, 1.492, 9.607], [8.667, 9.06, 4.28]], "Si": [[3.327, 1.566, 4.063], [3.581, 1.084, 9.738], [4.302, 9.368, 7.839], [1.962, 10.26, 6.672], [7.759, 9.035, 5.669], [7.382, 3.017, 2.456], [9.074, 6.432, 6.458], [0.667, 7.829, 5.517], [4.251, 5.169, 10.384], [6.917, 9.851, 0.381], [1.937, 9.93, 9.57], [0.611, 2.029, 10.363], [1.891, 5.72, 1.26], [6.94, 5.887, 3.234], [9.398, 8.294, 0.253], [7.016, 3.6, 10.398], [9.702, 1.196, 2.193], [2.254, 5.021, 5.339], [9.354, 8.018, 3.246], [4.618, 9.635, 4.937], [2.356, 8.597, 1.624], [8.163, 5.93, 9.357], [7.073, 10.361, 8.01], [9.118, 0.211, 10.107], [5.664, 2.406, 7.88]]}}, "structure_relaxed_by_dft": {"cubic_cell_side_angstrom": 10.686, "positions_angstrom": {"Al": [[4.629, 0.031, 1.945], [10.07, 9.13, 7.87], [3.987, 6.71, 3.539], [5.083, 7.722, 1.255], [0.986, 10.445, 3.878], [2.892, 2.498, 6.997], [5.448, 7.765, 9.266]], "La": [[5.695, 6.002, 6.724], [1.916, 6.381, 8.359]], "Mg": [[10.329, 5.326, 3.711], [5.274, 3.595, 4.811], [1.396, 3.03, 2.827], [10.31, 4.817, 0.099], [4.67, 2.991, 1.547]], "N": [[2.576, 6.955, 2.203], [3.637, 10.132, 9.2], [9.908, 9.435, 9.772], [5.575, 6.613, 2.556], [1.135, 9.439, 5.394], [8.312, 4.608, 10.329], [4.229, 0.17, 3.756], [7.467, 0.005, 9.667], [4.05, 2.17, 8.476], [1.285, 9.418, 8.055], [8.439, 9.816, 7.057], [10.308, 7.534, 6.857], [5.951, 9.068, 7.992], [1.854, 0.907, 10.069], [3.695, 9.966, 6.386]], "O": [[0.243, 1.992, 1.399], [3.781, 2.368, 5.418], [3.755, 5.296, 4.69], [5.746, 8.771, 10.661], [6.334, 1.006, 7.354], [6.442, 5.302, 4.68], [3.825, 5.099, 8.838], [6.328, 10.535, 1.695], [1.64, 9.644, 2.521], [0.847, 3.538, 9.987], [1.228, 6.158, 10.533], [4.202, 8.097, 4.555], [1.701, 1.34, 4.076], [3.176, 4.679, 0.856], [7.933, 8.639, 0.811], [10.674, 7.392, 4.046], [1.803, 6.596, 5.733], [6.255, 9.534, 5.221], [3.963, 9.065, 1.65], [6.643, 6.49, 9.071], [9.302, 6.905, 10.035], [3.334, 2.67, 2.852], [8.334, 6.762, 3.131], [4.489, 6.765, 10.578], [1.773, 1.157, 6.875], [8.588, 5.638, 7.796], [1.249, 4.342, 4.31], [10.085, 8.127, 1.741], [7.642, 4.596, 2.476], [5.514, 4.253, 0.162], [8.948, 0.367, 1.029], [7.106, 2.524, 0.918], [4.281, 1.249, 0.573], [6.703, 2.878, 9.013], [5.962, 2.757, 3.181], [7.7, 7.377, 6.058], [9.412, 5.356, 5.354], [0.621, 4.85, 1.92], [10.115, 0.219, 3.351], [2.342, 4.243, 6.767], [8.765, 2.329, 2.903], [3.97, 7.683, 8.094], [5.657, 3.631, 6.774], [1.872, 8.758, 0.064], [9.931, 1.507, 9.602], [8.657, 9.037, 4.272]], "Si": [[3.318, 1.569, 4.068], [3.576, 1.089, 9.729], [4.305, 9.364, 7.829], [1.963, 10.247, 6.672], [7.751, 9.029, 5.659], [7.37, 3.006, 2.459], [9.062, 6.42, 6.447], [0.667, 7.821, 5.511], [4.246, 5.163, 10.362], [6.915, 9.846, 0.384], [1.94, 9.913, 9.565], [0.615, 2.026, 10.361], [1.886, 5.707, 1.262], [6.934, 5.881, 3.227], [9.404, 8.291, 0.236], [7.018, 3.593, 10.389], [9.684, 1.183, 2.199], [2.247, 5.019, 5.336], [9.354, 8.005, 3.231], [4.609, 9.631, 4.93], [2.36, 8.579, 1.631], [8.153, 5.92, 9.338], [7.065, 10.352, 7.996], [9.108, 0.223, 10.093], [5.656, 2.409, 7.878]]}}, "run_times": ["melt and quench on the learned potential PET-MAD-S 1.6 (with VASP's single points, to correct its pressure), 6 runs (100 to 103 atoms): 4,773 to 7,863 s each on 4 vCPUs (AMD EPYC).", "r²SCAN+rVV10 relaxation in VASP, 6 runs (100 to 103 atoms): 232 to 613 s each on 16 vCPUs (AMD EPYC, Intel Xeon).", "r²SCAN response to a field in VASP, 4 runs (100 to 103 atoms): 1,435 to 3,998 s each on 16 vCPUs (AMD EPYC).", "r²SCAN+rVV10 force constants in VASP, 4 runs (100 to 103 atoms): 608 to 722 s each on 16 vCPUs (AMD EPYC).", "r²SCAN+rVV10 elastic constants in VASP, 6 runs (100 to 103 atoms): 733 to 987 s each on 16 vCPUs (AMD EPYC, Intel Xeon).", "HSE06 levels in VASP, 4 runs (100 to 103 atoms): 152 to 198 s each on 16 vCPUs (AMD EPYC).", "r²SCAN+U levels in VASP, 4 runs (100 to 103 atoms): 156 to 212 s each on 4 vCPUs (AMD EPYC).", "r²SCAN+U optical spectrum in VASP, 4 runs (100 to 103 atoms): 438 to 540 s each on 16 vCPUs (AMD EPYC)."]}